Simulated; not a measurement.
{"material": "amorphous C₈₂H₁₈ at 2.378 g/cm³", "nominal_atomic_percent": {"C": 82.0, "H": 18.0}, "how_its_cells_were_made": "Learned potentials (NEPs) cooled 6 melts of about 111 atoms (starting temperature 4000 K) at 35 to 560 K/ps, at the stated density. Of several coolings of each, the amorphous one of lowest energy was annealed by the learned potential PET-MAD. The amorphous ones were 5 from NEP89. VASP, in r²SCAN+rVV10 without spin, then relaxed each glass's atoms at 0 K. Springs hindered gas molecules from forming while it was hot. The density is an input. So fast a quench leaves far more dangling bonds than a real film has, and the composition may really crystallise or unmix.", "remarks": ["Some of these results are doubtful; see the notes after them."], "cell": "Number 4 of 5. One cell's values scatter about the glass's.", "atoms_in_the_cell": {"C": 91, "H": 20}, "structure": {"method": "A learned potential's quench, last relaxed in r²SCAN+rVV10 by our DFT code.", "cubic_cell_side_angstrom": 9.195, "positions_angstrom": {"C": [[6.39, 5.99, 7.08], [0.29, 1.5, 3.24], [7.57, 0.18, 2.68], [0.66, 3.64, 4.39], [3.14, 0.71, 2.51], [6.35, 2.12, 1.57], [4.37, 6.42, 3.98], [2.46, 5.73, 6.97], [9.15, 0.42, 5.91], [5.35, 2.4, 5.14], [3.67, 1.69, 8.03], [5.77, 6.34, 4.47], [0.56, 2.17, 4.39], [0.33, 3.3, 1.48], [8.66, 4.11, 3.66], [4.02, 0.35, 5.17], [1.73, 6.9, 4.17], [1.78, 5.91, 8.31], [2.3, 7.41, 2.88], [8.8, 6.29, 0.39], [0.29, 6.72, 1.5], [5.29, 5.5, 1.66], [0.41, 7.4, 4.85], [2.12, 4.81, 0.19], [3.61, 5.59, 4.72], [2.76, 3.75, 3.03], [0.46, 4.11, 5.89], [8.73, 0.26, 3.43], [6.2, 4.94, 2.53], [8.62, 4.13, 2.3], [8.44, 0.13, 7.14], [2.73, 0.73, 1.06], [1.22, 2.67, 8.27], [0.27, 6.27, 8.31], [4.3, 1.59, 4.53], [1.67, 6.77, 1.71], [6.94, 3.69, 7.88], [4.02, 8.06, 8.97], [5.71, 3.6, 8.62], [6.06, 6.11, 0.51], [3.76, 1.76, 3.2], [2.53, 5.77, 1.25], [6.27, 1.6, 5.88], [4.05, 3.02, 0.98], [7.38, 7.2, 7.11], [2.94, 7.19, 6.49], [2.13, 5.48, 4.6], [6.1, 0.2, 6.29], [0.41, 1.7, 5.72], [6.42, 8.47, 3.03], [7.18, 4.68, 6.98], [3.38, 1.82, 0.29], [5.39, 5.99, 8.35], [0.79, 1.23, 8.7], [0.58, 2.01, 1.9], [0.36, 6.59, 5.97], [7.49, 4.88, 1.82], [3.36, 3.96, 9.11], [0.94, 2.83, 6.66], [7.46, 0.4, 0.14], [5.38, 6.23, 5.98], [1.36, 5.41, 5.94], [1.88, 4.24, 3.86], [4.53, 4.57, 8.25], [8.83, 6.72, 7.19], [3.15, 8.67, 0.42], [8.61, 0.69, 8.36], [5.35, 3.93, 4.95], [8.12, 4.47, 5.87], [6.24, 4.83, 4.09], [3.69, 4.65, 6.93], [9.07, 8.74, 4.71], [5.52, 2.92, 0.61], [7.48, 5.7, 0.72], [4.47, 7.43, 6.61], [6.79, 7.33, 3.97], [0.81, 3.78, 0.13], [3.7, 6.84, 2.8], [3.67, 3.03, 2.43], [7.21, 1.07, 1.47], [2.99, 8.79, 4.61], [7.2, 8.55, 6.88], [2.56, 7.62, 5.16], [4.66, 7.25, 8.08], [7.66, 4.55, 4.57], [2.7, 8.83, 3.24], [4.85, 8.84, 6.07], [3.88, 5.97, 1.77], [2.71, 2.7, 8.47], [4.48, 4.97, 5.74], [1.15, 0.96, 0.96]], "H": [[5.67, 9.12, 3.48], [2.21, 6.83, 8.71], [8.88, 7.03, 2.35], [0.71, 0.01, 1.25], [6.03, 7.18, 0.72], [7.23, 7.79, 4.84], [7.18, 2.08, 6.18], [6.11, 2.4, 2.59], [3.24, 3.69, 6.76], [6.54, 0.53, 8.76], [1.44, 0.58, 8.11], [7.6, 6.77, 3.52], [7.52, 8.52, 0.34], [1.97, 2.78, 6.31], [3.23, 0.81, 7.59], [9.18, 4.33, 8.9], [5.93, 8.13, 2.11], [4.63, 1.96, 7.62], [2.49, 7.91, 7.2], [7.63, 2.85, 7.97]]}}, "density": {"method": "It's an input.", "g_per_cm3": 2.38}, "pressure": {"method": "The static pressure at that density, in r²SCAN+rVV10 by our DFT code.", "known_error": "It was within 1.5 GPa of VASP's in 19 films. It depends on the quench, and isn't a prediction of a deposited film's stress.", "gpa": 1.8}, "thermal_conductivity": {"method": "Calculated by the harmonic theory of Allen and Feldman, in r²SCAN+rVV10 without spin, by our plane-wave PAW DFT code. That relaxed the cell's atoms again at its volume, to 0.003 eV/Å, and found its force constants by perturbation theory, at 500 eV and the k-point (¼, ¼, ¼). They were interpolated to 4×4×4 wavevectors. The long-ranged forces of the Born charges are left out in this cell, where the filled and empty levels at that k-point, which may be a defect's, lie within 0.5 eV, and the levels there are smeared by 0.05 eV. A mode's diffusivity sums its couplings to the others by the heat flux, and we gave that sum's delta function a Gaussian's standard deviation of 2.8 meV, which is four spacings of the lower half of the modes. The modes have Bose–Einstein statistics, and the structure is frozen at every temperature. Anharmonicity, the long free paths of sound waves, any electrons' heat and a film's interfaces are left out.", "known_error": "It failed its check, and can read far too low. For 17 films of silicon nitride, silicon and carbon at room temperature, it gave a median 0.7 of the measured value, and 0.4 to 1.0 for eight in ten. It told them apart no better than one constant does. Hydrogenated silicon came out at a third of the measured value, and a bulk diamond-like carbon at under a tenth. Three carbon films read 0.8 to 1.5 at room temperature, and 0.4 to 0.9 at 100 K.", "cautions": ["Some of these results are doubtful; see the notes after them."], "at_300_k_w_per_m_k": 1.58, "along_x_y_and_z_at_300_k_w_per_m_k": [1.54, 1.41, 1.78], "by_temperature_w_per_m_k": {"100 K": 0.395, "150 K": 0.722, "200 K": 1.04, "250 K": 1.33, "300 K": 1.58, "400 K": 1.94, "500 K": 2.19, "600 K": 2.35}, "notes_on_the_results": {"cautions": ["In this cell, halving or doubling the Gaussian changes the value at 100 K by 27%."]}}, "notes_on_the_results": {"remarks": ["1 of the 6 melts ended with crystallites or stacked layers, and is left out."]}, "run_times": ["r²SCAN+rVV10 relaxation, perturbation theory and Allen–Feldman sums in our DFT code (111 atoms): 305 s on 16 vCPUs (AMD EPYC)."]}